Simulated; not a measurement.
{"step": "Mo(N(CH3)2)4* → Mo(CH3NCH2)(N(CH3)2)3* + H*", "covered_by": "O*, 8 in the cell, or 4.6 a nm²", "face": "Mo(110)", "about": "Part of a network of reactions for the thermal atomic layer deposition of Mo on itself. The slab was cut from the crystal at rev-vdW-DF2's lattice (a = 3.149 Å), and is 6.7 Å thick, with its lowest 50% of atoms held. In rev-vdW-DF2's tests of this slab with Cl, CO and an adatom, a finer k-mesh than the energies' moved an energy of adsorption by up to 0.03 eV (1.5%), a wider cell (where the site was the same) by 0.02 eV (0.8%), and more held layers by 0.02 eV (0.9%), where the percentages are of those energies' mean size. ", "method": "Plane-wave PAW DFT in our DFT code. rev-vdW-DF2 made the structures and vibrations, from starts that learned potentials proposed, and r²SCAN+rVV10, optB88-vdW and RPBE are single points on those structures. optB88-vdW is close kin to rev-vdW-DF2, so their agreement shows little. RPBE has no dispersion, so it binds large fragments too weakly, to the slab and to each other. A star marks what is adsorbed. Energies are electronic, with no zero-point energy unless they say so. PET-MAD ran with D3 dispersion. The slab is Mo100, with its lowest 50 atoms held, in a cell of 1.75 nm² by 25 Å, with a dipole correction. Its k-mesh is 2×2 shifted for structures and 3×3 for energies, which are extrapolated from a Gaussian smearing of 0.2 eV. Each energy had a search for lower electronic states. rev-vdW-DF2's also tested for a magnet, and the other methods have spin only where it found one. In a bond or a structure the slab's atoms are marked (s) and the layer's (l), and z is from the slab's highest atom under the layer alone. Atoms count as bonded within 1.22 times the sum of their covalent radii plus 0.1 Å, and hollows of different stacking aren't told apart. Wavenumbers are with the slab held still, so by the reduced mass the stretch of a bond to one of its atoms is too low, by up to about half where that atom is much the lighter. The layer is held still too, so the stretch of a heavy atom's bond to one of its light atoms can be several times too low. The layer's copies are spectators, and whatever the equation names is added to them. Every structure has that same count, which stay whole on the slab but are arranged anew, and its energy is taken against the layer alone, as its own search arranged it, which needn't be the lowest way. What is added can squeeze the spectators into the rest of a small cell, which can cost more than on a wide face at this coverage. Only a metal atom that is added, bare or in a complex, may bond to spectators, and not if one of its ligands is their like. Any other bond to one counts as another species, and so as another step. Whether such a layer would form, or last at a process's temperature, isn't tested here. Each reactant and product is at its lowest found, in a cell of its own with the whole layer. But Mo(N(CH3)2)4* was sought by landing the free molecule, so a lower form may lie behind a barrier. A path may pass through such a form, and the values still count from the given one.", "the_layer_alone_in_rev-vdW-DF2": {"copies_by_their_bonds": {"O to 3 Mo": 8}}, "search": "The learned potential PET-MAD began 18 scans and 40 guesses with the bonds half made, tried tops in 112 further arrangements of the spectators, and refined the lowest. DFT tried 3 of its lowest paths, and a lower one may exist. Moves between sites, of the spectators too, are taken to be faster than the step.", "known_errors": ["Against 15 barriers of small molecules on Ru, Rh, Ir and NiAl, derived from measurements (three are those of functionals that match molecular beams, one of them RPBE), the mean absolute error was 0.41 eV (46% of the mean size) in rev-vdW-DF2, 0.50 (55%) in r²SCAN+rVV10, 0.35 (39%) in optB88-vdW and 0.16 (18%) in RPBE. On average rev-vdW-DF2 put the 7 from the gas 0.56 eV (77%) too low, the 5 splittings on the surface 0.29 eV (31%) too low and the 3 recombinations 0.28 eV (22%) too high. In rev-vdW-DF2, 29 differences between them of over 0.2 eV (0.87 on average) were 58% off, and 86% had the right sign. So rev-vdW-DF2 missed our pass mark (0.2 eV and 25%, with differences under 50% off and 85% right in sign). RPBE met it. Trends between faces are barely tested. No measured case had a halogen, a precursor or a large ligand, or was on Mo or a silicide.", "In all 26 whole reactions that were checked against tabulated enthalpies (of metal halides, carbonyls and RuO₄), all four methods put the way from the gaseous precursor to the film too far uphill, by a mean 1.6 to 1.9 eV a molecule (47% to 57% of the mean size). Their spread doesn't show this error, and how it's shared among the steps is unknown.", "That check is of clean faces. Among spectators only two values were checked, water's binding among O on Ru and CO's barrier to burning among O on Rh (with 0.44 of a layer, against the measured 0.5), and the mean absolute error was 0.18 eV (20% of the mean size) in rev-vdW-DF2, 0.33 (37%) in r²SCAN+rVV10, 0.18 (21%) in optB88-vdW and 0.27 (30%) in RPBE. These are too few for a pass.", "A lower arrangement may exist. A fragment that is no step's reactant has seldom had such a start.", "Of 161 random states and tops on covered faces, a search twice as long from another seed found one lower by over 0.1 eV for 29 (18%), by 1.12 eV at most, and only a higher one for 25. It found one for 1 of the 2 that had none.", "In 14 random cases with no spin in the narrower cells, VASP's r²SCAN+rVV10 gave the saddles' heights over their two ends within 0.008 eV of this program's on average (1.0% of their mean size), and 0.04 eV at worst."], "outcome": "The top is a saddle that was converged on DFT's forces, with a negative curvature along its mode. DFT relaxations from its two sides gave the structures before and after it. Those could stop at 0.05 eV/Å, so either may be a shelf and no true minimum.", "top_above_the_reactants_eV": {"covered": {"rev-vdW-DF2": 0.45, "r²SCAN+rVV10": 0.5, "optB88-vdW": 0.53, "RPBE": 0.55, "range": "0.10 eV, 20% of their mean size (0.08 eV without RPBE)"}, "clean": {"rev-vdW-DF2": 0.39, "r²SCAN+rVV10": 0.44, "optB88-vdW": 0.45, "RPBE": 0.21}}, "top_above_the_free_molecule_eV": {"covered": {"rev-vdW-DF2": -3.14, "r²SCAN+rVV10": -3.51, "optB88-vdW": -3.06, "RPBE": 0.47, "range": "3.98 eV, 156% of their mean size (0.45 eV without RPBE)", "signs": "differ, but only by RPBE's"}, "clean": {"rev-vdW-DF2": -3.62, "r²SCAN+rVV10": -3.97, "optB88-vdW": -3.53, "RPBE": -0.26}}, "rise_of_the_top_from_the_clean_face_eV": {"rev-vdW-DF2": 0.48, "r²SCAN+rVV10": 0.46, "optB88-vdW": 0.47, "RPBE": 0.74, "range": "0.28 eV, 52% of their mean size (0.02 eV without RPBE)", "signs": "agree"}, "entrance": "PET-MAD pressed the molecule through the layer onto the slab and lifted it off in several ways, and DFT relaxed only the highest point of the lowest one or two, with the height of its centre held and springs that keep its bonds from stretching far, which can raise it. A point whose layer then moved by over 0.8 Å is passed over, so the easiest way in may be lower. It lay 3.4 Å from the slab, and at -1.11 eV against the free molecule in rev-vdW-DF2. So no clear barrier over the gas was seen, but the potential may hide one further in.", "rates": {"about": "By transition-state theory, at kT/h over the highest in free energy of the top and the two sides, with no tunnelling, diffusion or count of equivalent paths. Where two fragments meet, a constant is per site, and is to be multiplied by both coverages. The adsorbate's atoms vibrate harmonically on a rigid slab, with imaginary modes and those under 50 cm⁻¹ raised to that, which understates the entropy of what is loosely bound. They leave out the layer's own vibrations and the entropy of its arrangements. The products apart have no energy here, so no rise to them is counted.", "°C": [200, 300, 400], "forward": {"rev-vdW-DF2_zero_point_change_to_the_top_eV": -0.14, "rev-vdW-DF2_prefactor_over_the_top_at_300_°C_per_s": "3.1e+12", "log10_rate_constant_per_s": {"rev-vdW-DF2": [9.1, 9.8, 10.2], "r²SCAN+rVV10": [8.6, 9.4, 9.9], "optB88-vdW": [8.3, 9.1, 9.6], "RPBE": [8.1, 8.9, 9.5], "range": [1.0, 0.9, 0.7], "range_without_RPBE": [0.8, 0.7, 0.6]}}, "from_the_gas": {"about": "Of an ideal gas that is trapped at every collision, and then either leaves or takes this step, on 15 sites a nm². It assumes a free way to where the path begins, which may be a ready hole in the layer, so the real chance may be orders of magnitude lower.", "collisions_per_site_and_s_at_10_Pa": [4900.0, 4400.0, 4100.0], "log10_chance_per_collision_if_the_way_in_is_free": {"rev-vdW-DF2": [0.0, 0.0, 0.0], "r²SCAN+rVV10": [0.0, 0.0, 0.0], "optB88-vdW": [0.0, 0.0, 0.0], "RPBE": [-14.4, -13.6, -12.9], "range": [14.4, 13.6, 12.9], "range_without_RPBE": [0.0, 0.0, 0.0]}}}, "in_rev-vdW-DF2": {"apart": {"Mo(N(CH3)2)4*": "Mo to 3 Mo; N to 1 Mo (×3)"}, "along_the_path": {"before": {"eV_against_the_top_on_the_structures_mesh": -0.45, "parting_C25–H27_Å": 1.13, "bonded": "Mo to 3 Mo; N to 1 Mo (×3)"}, "top": {"eV_against_the_top_on_the_structures_mesh": 0.0, "parting_C25–H27_Å": 1.5, "bonded": "Mo to 3 Mo; N to 1 Mo (×3); C to 1 Mo; H to 1 Mo"}, "after": {"eV_against_the_top_on_the_structures_mesh": -1.09, "parting_C25–H27_Å": 2.7, "bonded": "Mo to 3 Mo; N to 1 Mo (×3); C to 3 Mo; H to 3 Mo"}}, "at_the_top": {"bonds_to_the_slab_Å": {"Mo1–Mo(s)": [2.7, 2.89, 2.95], "N6–Mo(s)": [2.22], "N15–Mo(s)": [2.23], "N24–Mo(s)": [2.17], "C25–Mo(s)": [2.44], "H27–Mo(s)": [1.83]}, "own_bonds_Å": {"Mo1–N6": 2.09, "C2–N6": 1.47, "N6–C7": 1.48, "Mo1–N15": 2.1, "C11–N15": 1.48, "N15–C16": 1.48, "Mo1–N24": 2.16, "C20–N24": 1.48, "N24–C25": 1.45, "Mo1–N33": 2.02, "C29–N33": 1.46, "N33–C34": 1.45}, "bader_charge_e": -0.61, "bader_charges_e": {"Mo1": 1.38, "C2": 0.28, "N6": -1.09, "C7": 0.29, "C11": 0.28, "N15": -1.09, "C16": 0.27, "C20": 0.28, "N24": -1.08, "C25": 0.13, "C29": 0.32, "N33": -1.03, "C34": 0.34}, "work_function_eV": {"the_layer_alone": 5.01, "with_it": 3.66}, "wavenumbers_cm-1": "1075i 62 71 79 101 112 121 136 150 156 167 182 196 199 206 216 226 230 241 244 255 258 263 289 300 308 317 333 339 346 366 394 448 476 486 511 514 522 533 642 811 873 884 902 920 956 981 985 1019 1037 1045 1049 1071 1072 1076 1079 1093 1101 1109 1112 1123 1166 1170 1181 1210 1360 1366 1372 1378 1380 1388 1393 1394 1398 1406 1408 1410 1414 1416 1420 1426 1433 1437 1439 1445 1450 1455 1639 2699 2857 2860 2864 2868 2871 2885 2890 2897 2911 2921 2932 2938 2959 2962 2963 2981 2996 3031 3033 3051 3086 3088", "to_the_nearest_spectators_Å": ["H18–O(l) 2.30", "H12–O(l) 2.47", "H21–O(l) 2.47"], "structure_Å": "Mo1 0.00 0.00 2.40; C2 -0.77 2.93 2.77; H3 -1.77 2.58 2.51; H4 -0.65 3.96 2.34; H5 -0.68 3.05 3.87; N6 0.29 2.06 2.23; C7 1.55 2.50 2.86; H8 1.75 3.55 2.60; H9 2.41 1.90 2.51; H10 1.49 2.41 3.96; C11 -1.90 -2.31 2.96; H12 -2.94 -2.69 2.92; H13 -1.27 -3.04 2.44; H14 -1.58 -2.24 4.02; N15 -1.85 -0.99 2.29; C16 -2.93 -0.18 2.91; H17 -3.91 -0.54 2.56; H18 -2.86 0.88 2.64; H19 -2.92 -0.29 4.01; C20 1.55 -2.61 2.88; H21 2.32 -3.32 2.51; H22 1.69 -2.52 3.97; H23 0.57 -3.06 2.68; N24 1.70 -1.32 2.19; C25 3.10 -0.94 2.25; H26 3.65 -1.38 3.10; H27 3.73 -1.98 1.37; H28 3.27 0.15 2.25; C29 -0.55 0.62 5.25; H30 -1.43 0.98 4.70; H31 -0.91 -0.09 6.02; H32 -0.12 1.49 5.79; N33 0.43 -0.01 4.37; C34 1.61 -0.31 5.16; H35 1.38 -1.07 5.94; H36 2.43 -0.67 4.55; H37 1.96 0.59 5.70; Mo(s) -1.55 -0.98 0.08; Mo(s) 1.10 -0.98 0.13; Mo(s) 0.33 1.65 0.05; Mo(s) 3.79 -0.89 -0.09; O(l) -3.64 2.42 1.12; O(l) -4.63 -2.60 1.12; O(l) 1.71 -5.26 1.11"}}, "doubts": ["Some of these results are doubtful; see the notes after them."], "notes_on_the_results": {"doubts": ["In rev-vdW-DF2 1 of 4 starts of Mo(N(CH3)2)4* on the clean face didn't stay as they were. The lowest of those became Mo(N(CH3)2)3* + N(CH3)2*, 0.15 eV above the given state, which may be short-lived."]}, "run_times": ["a search for a fragment's layers with the learned potential PET-MAD (137 atoms): 3,365 s on 16 vCPUs (AMD EPYC).", "anneals by molecular dynamics, and relaxations with a learned potential, and not DFT (108 atoms): 168 s on one shared H100.", "relaxations with a learned potential, and not DFT (108 atoms): 2 s on one shared H100.", "rev-vdW-DF2 relaxation of a slab in our DFT code, 4 runs (108 atoms): 84 to 111 s each on 16 vCPUs (AMD EPYC).", "rev-vdW-DF2 single point on a slab in our DFT code, with a search for lower electronic states, 3 runs (108 atoms): 52 to 416 s each on 16 vCPUs (AMD EPYC).", "a search for a fragment's poses with the learned potential PET-MAD (137 atoms): 849 s on 16 vCPUs (AMD EPYC).", "a search for a step's saddles with the learned potential PET-MAD, 2 runs (137 to 145 atoms): 700 to 2,328 s each on 16 vCPUs (AMD EPYC).", "a search for a fragment's poses among spectators with the learned potential PET-MAD (145 atoms): 1,673 s on 16 vCPUs (Intel Xeon).", "rev-vdW-DF2 search for a saddle and its ends in our DFT code, with the learned potential PET-MAD choosing the steps (145 atoms): 2,668 s on 16 vCPUs (AMD EPYC).", "r²SCAN+rVV10 single point on a slab in our DFT code, with a search for lower electronic states, 2 runs (108 to 145 atoms): 346 to 350 s each on 16 vCPUs (AMD EPYC).", "optB88-vdW single point on a slab in our DFT code, with a search for lower electronic states, 2 runs (108 to 145 atoms): 77 to 101 s each on 16 vCPUs (AMD EPYC).", "RPBE single point on a slab in our DFT code, with a search for lower electronic states, 2 runs (108 to 145 atoms): 80 to 122 s each on 16 vCPUs (AMD EPYC).", "a run of our DFT code that needed more memory (145 atoms): 351 s on 16 vCPUs (AMD EPYC).", "rev-vdW-DF2 single point on a slab in our DFT code, with a search for lower electronic states (145 atoms): 638 s on 32 vCPUs (Intel Xeon).", "rev-vdW-DF2 force constants of an adsorbate by finite differences in our DFT code, 7 runs (145 atoms): 1,279 to 5,293 s each on 16 vCPUs (AMD EPYC, Intel Xeon)."]}